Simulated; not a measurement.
{"formula": "CuPdSbS3", "space_group": "P2_12_12_1", "property": "point defect", "of": {"defect": "S vacancy", "site": ["S", "4a", 0.2203, 0.1284, 0.9134]}, "method": {"name": "HSE06 supercell at one k-point, with the atoms held where r²SCAN left them after a search in PBEsol, and corrected for its size", "program": "VASP 6.6.1, with our DFT code for the band gap and the permittivities, and pydefect 0.10.1 for the correction", "known_error": "Seven anion vacancies' levels were 0.5 eV from measured ones on average."}, "notes": ["Charges from +2 to 0 were calculated, in a supercell of 96 atoms whose images lie 12.6 Å apart. There, at one mean-value k-point, away from Γ, VASP relaxed nine defect structures with PBEsol, and then, with r²SCAN, the best at each charge that the defect held. A relaxation stops, often at its first step in the second functional, once it is predicted to gain under 4 meV more in the first or 8 meV in the second, and that gain is counted. One that runs out of steps may have up to 50 meV left. The size correction (after Kumagai and Oba) uses a static permittivity of 20 to 29 by axis. Of three sites it is on the one that is lowest at a charge of +2, by 0.02 and 0.09 eV in PBEsol. Its other charges were started only there, and on another site its levels may differ.", "The remaining notes are on the crystal's structure and ground state.", "r²SCAN puts Cu's and Ag's filled d levels too high, so such a compound's gap is typically 0.6 to 1.1 eV too narrow, and can close."], "caution": "Some of these results are doubtful; see the notes after them.", "structure": {"cell": {"a": 5.013, "b": 7.557, "c": 12.714}, "sites": [["Cu", "4a", 0.0266, 0.1184, 0.4361], ["Pd", "4a", 0.0059, 0.6303, 0.7508], ["Sb", "4a", 0.0417, 0.1241, 0.1278], ["S", "4a", 0.2203, 0.1284, 0.9134], ["S", "4a", 0.2284, 0.6295, 0.9161], ["S", "4a", 0.2491, 0.379, 0.7054]], "relaxed_in": "r²SCAN", "starting_structure": "a calculated one from the Open Quantum Materials Database"}, "values": {"host_band_gap_eV": 1.34, "stable_charges": null, "transition_levels": [{"charges": "+1/0", "above_valence_band_eV": null, "below_conduction_band_eV": null}]}, "ground_state": {"method": "r²SCAN", "program": "our DFT code", "energy_above_hull_meV_per_atom": 0, "magnetic_order": "none"}, "notes_on_the_results": {"notes": ["VASP then ran HSE06 on three of the defect's structures and on the perfect cell, with the atoms held. Those are the states that were stable in r²SCAN or might become so, and the hybrid hasn't tested any other charge. The valence-band top is the perfect cell's highest level, moved by r²SCAN's step from its k-point to the true top, and the gap of 1.3 eV is HSE06's by our DFT code. These values leave out spin–orbit coupling, which narrows the ground state's gap by 0.03 eV.", "A carrier is widely spread in the hybrid. In so small a cell its exchange with itself and the size correction then make its level too deep, so that isn't settled.", "As the Fermi level rises through the gap, the defect's charge seems to go from +1 to 0. (+1/0) isn't settled, and came out 0.13 eV above the valence-band top and 1.22 eV below the conduction-band bottom. No negative state was found to be stable in the gap.", "Counting from the valence-band top, the study from r²SCAN's energies, in the same gap, has no level in the gap.", "At a charge of +1, with one unpaired electron and 34% of the atoms' spin on one Sb, one S and one Pd, its nearest Cu (at first 2.27 Å away) moves about 0.75 Å outwards, its nearest Pd (at first 2.38 Å away) moves by under 0.05 Å on average, and its nearest Sb (at first 2.52 Å away) moves about 0.65 Å inwards. At a charge of 0, its nearest Cu (at first 2.27 Å away) moves about 0.75 Å outwards, its nearest Pd (at first 2.38 Å away) moves by under 0.05 Å on average, and its nearest Sb (at first 2.52 Å away) moves about 0.65 Å inwards.", "At a charge of +1 a carrier has a wide orbital, which in so small a cell gains up to 0.07 eV too much by exchange with itself, so it may be bound that much less.", "No run was made at a negative charge, since the search stops where PBEsol shows no level of the defect's own for more electrons, so such a state isn't ruled out.", "The study in r²SCAN has these doubts, which the hybrid hasn't tested. A separate search, for the crystal's doping limits, found this defect lower, with a formation energy at the valence-band top of 2.42 eV at a charge of −1 and 3.34 eV at −2, though perhaps on another site. So a stable charge or a level may be missing or wrong here."]}, "run_times": {"this_property": ["Our DFT code, r²SCAN single point (24 atoms, 24 k-points): 25 s on 4 vCPUs (Intel Xeon 6975P-C).", "Our DFT code, HSE06 single point with band energies (24 atoms, 54 k-points, bands at 3 k-points): 5.2 min on 32 vCPUs (Intel Xeon).", "Our DFT code, r²SCAN single point with band energies (24 atoms, 48 k-points, bands at 4 k-points): 47 s on 4 vCPUs (Intel Xeon).", "Our DFT code, r²SCAN DFPT Γ-point phonons, permittivity and Born charges with their ground state (24 atoms, 96 k-points, further k-points of its own for the field's response): 9.1 min on 16 vCPUs (Intel Xeon).", "pydefect, finite-size charge corrections, 10 runs: 2 to 3 s each on 4 vCPUs (AMD EPYC), summing to 23 s.", "Its runs, timed or not, include those on the perfect crystal, and the semilocal search for the defect's structures."]}}